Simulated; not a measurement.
{"formula": "Ga2SnSe4", "space_group": "Cccm", "property": "lattice thermal conductivity", "of": {"temperature_K": 300}, "method": {"name": "harmonic phonons by finite displacements in r²SCAN+rVV10", "program": "Our DFT code for the forces and phonopy 4.13 for the interpolation, with our own scripts for the force constants and sums", "known_error": "In our tests of r²SCAN, 11 of 136 crystals with a measured structure had an imaginary mode, and in 7 crystals whose lowest mode was at 20i to 73i cm⁻¹, VASP's lay within 9 cm⁻¹ of it."}, "notes": ["Wavevectors q are in the reciprocal axes of the conventional cell.", "The values leave out spin–orbit coupling.", "The remaining notes are on the crystal's structure and ground state.", "The gap in r²SCAN+rVV10 is typically 20 to 30% too narrow, by our tests."], "caution": "Some of these results are doubtful; see the notes after them.", "values": {"conductivity_W_per_m_K": null}, "structure": {"cell": {"a": 6.26, "b": 10.628, "c": 10.673}, "sites": [["Ga", "8l", 0.0017, 0.2622, 0], ["Sn", "4a", 0, 0, 0.25], ["Se", "8k", 0.25, 0.25, 0.1736], ["Se", "8l", 0.2325, 0.9227, 0]], "relaxed_in": "r²SCAN+rVV10", "starting_structure": "a calculated one from the Alexandria database"}, "ground_state": {"method": "r²SCAN+rVV10", "program": "our DFT code", "energy_above_hull_meV_per_atom": 38, "magnetic_order": "none"}, "notes_on_the_results": {"notes": ["No conductivity was calculated, since the Boltzmann equation needs every phonon to be real.", "There are imaginary modes at 6 of the 6 wavevectors that were calculated. The lowest calculated mode is 49i cm⁻¹ at q = (0, 0, 1/2). It has 81% of its kinetic energy on Sn and 14% on Se. Sn moves furthest. So the crystal would distort at 0 K, unless zero-point motion prevents it. Heat can make such a structure stable, which harmonic phonons can't show."]}, "run_times": {"this_property": ["Our DFT code, r²SCAN+rVV10 single point (14 atoms, 64 k-points): 22 s on 4 vCPUs (AMD EPYC).", "Our DFT code, r²SCAN+rVV10 single point, 57 runs: from 10 s (14 atoms, 64 k-points) to 37 s (28 atoms, 32 k-points) on 16 vCPUs, summing to 23 min.", "Our DFT code, r²SCAN DFPT permittivity and Born charges with their ground state (14 atoms, 48 k-points, 144-point k-mesh for the density and further k-points of its own for the field's response): 2.0 min on 16 vCPUs (AMD EPYC).", "phonopy, phonon spectrum and thermal properties from given force constants (14 atoms): 3 s on 4 vCPUs (AMD EPYC).", "phonopy, phonon density of states from given force constants (14 atoms): 2 s on 4 vCPUs (AMD EPYC).", "Together these used 6.8 vCPU-hours."]}}